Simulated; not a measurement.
{"formula": "BiScO3", "space_group": "C2/c", "property": "point defect", "of": {"defect": "interstitial H"}, "method": {"name": "r²SCAN supercell at one k-point, searched from several starting structures in PBEsol, corrected for its size, and set against HSE06's band edges", "program": "VASP 6.6.1, with our DFT code for the band edges and the permittivity, and pydefect 0.10.1 for the correction", "known_error": "Hydrogen's levels were 0.07 eV from measured ones on average in eight semiconductors, though in wide gaps it came out deep where a shallow state is also seen; formation energies were 0.5 eV off for Schottky and Frenkel pairs, nearly all in halides, and a like calculation of neutral oxygen vacancies was 0.8 eV off."}, "notes": ["Charges from +1 to −1 were calculated, in a supercell of 60 atoms whose images lie 9.9 Å apart. There, at one mean-value k-point, away from Γ, VASP relaxed eleven defect structures with PBEsol, and then, with r²SCAN, the best at each charge that the defect held. A relaxation stops, often at its first step in the second functional, once it is predicted to gain under 4 meV more in the first or 8 meV in the second, and that gain is counted. One that runs out of steps may have up to 50 meV left. The size correction (after Kumagai and Oba) uses a static permittivity of 22 to 55 by axis.", "Only its likeliest places were calculated, so a lower one may have been missed. Only the nearest neighbours are listed, so longer bonds may be left out. In such a compound of Bi, HSE06's gap may be too wide as well as too narrow, and the levels' depths err with it. The edges' error also passes into the formation energies of charged states, and of those with a shallow or localised carrier.", "The remaining notes are on the crystal's structure and ground state.", "With spin–orbit coupling a gap in r²SCAN is usually too narrow, so it needn't be nearer the real one than the gap without."], "structure": {"cell": {"a": 9.889, "b": 5.834, "c": 10.063, "beta": 108.47}, "sites": [["Bi", "8f", 0.1354, 0.1826, 0.6337], ["Sc", "4c", 0.25, 0.25, 0], ["Sc", "4e", 0, 0.2479, 0.25], ["O", "8f", 0.0809, 0.182, 0.082], ["O", "8f", 0.1474, 0.0317, 0.8344], ["O", "8f", 0.1602, 0.4642, 0.3673]], "relaxed_in": "r²SCAN", "starting_structure": "a calculated one from the Materials Project"}, "values": {"host_band_gap_eV": 3.89, "stable_charges": [1, -1], "transition_levels": [{"charges": "+1/-1", "above_valence_band_eV": 3.12, "below_conduction_band_eV": 0.77}], "formation_energy_with_fermi_level_at_valence_band_top_eV": {"+1": -1.54, "-1": 4.71}, "formation_energy_with_fermi_level_in_mid_gap_eV": 0.4, "growth_for_these_energies": {"favours_the_defect": "most", "chemical_potentials_from_elements_at_0_K_eV": {"H": -0.71}, "in_equilibrium_with": ["H₂ gas at 1000 K and 1 bar"]}}, "ground_state": {"method": "r²SCAN", "program": "our DFT code", "energy_above_hull_meV_per_atom": 25, "magnetic_order": "none"}, "notes_on_the_results": {"notes": ["Aligned by the mean electrostatic potential, HSE06's valence-band top lies 0.48 eV below r²SCAN's, and its conduction-band bottom 0.19 eV above r²SCAN's, whose gap is 3.21 eV with the supercell's settings. These values leave out spin–orbit coupling, which narrows the ground state's gap by 0.28 eV. Unless it is said below, a deep level stays put while those edges move, so its depth changes by that edge's shift.", "The level (+1/−1) takes more than one electron at once (negative U), and there the charge 0 lies 0.34 eV higher with its electron self-trapped (and its self-interaction taken out).", "At a charge of +1, it has 1 O at 0.97 Å. At a charge of −1, it has 1 Bi at 1.85 Å, 1 Sc at 2.05 Å and 1 O at 2.12 Å.", "The following capture's numbers are only for information, and aren't settled, since one of its two states is never stable. At a charge of 0 the defect can capture a hole from the valence-band top, which frees 3.47 eV. The atoms then move, by 4.5 amu^½ Å in mass-weighted distance, and give 1.17 eV to phonons, so the emission peaks at 2.30 eV. Of that relaxation, 0.31 eV is the correction for the cell's size, mostly for the ions' polarisation beyond it. The motion and its forces are only those within the cell. By the forces that set off that motion, the phonons' mean energy is 38 meV, and so the Huang–Rhys factor is 30. That makes the band 0.50 eV wide at half its height in the cold, and 0.63 eV at 300 K. The two states' parabolas cross 1.1 eV up, which is the classical barrier to capture without light. Any error in HSE06's gap passes into these energies. This capture is at the level (+1/0), 3.47 eV above the valence-band top and 0.42 eV below the conduction-band bottom. That isn't among the levels above, since the state at a charge of 0 misses being stable by 0.34 eV where it comes nearest. In that state the electron traps itself. 57% of its orbital is on one Bi, with 7% on one O nearby. The Bi's 4 bonds to O, of 2.22 to 2.49 Å, change by between −0.13 and +0.51 Å. The Bi moves 0.28 Å relative to those neighbours.", "With the Fermi level at the valence-band top, the formation energy is 1.93 eV at a charge of 0. By these runs that charge is never stable.", "H₂ is taken as no richer than at 1000 K and 1 bar, and all else is at 0 K. Steam and hydrogen's other gaseous compounds are counted only as solids at 0 K, so in a crystal that hydrogen reduces easily the true formation energy is higher. With the Fermi level less than 1.54 eV above the valence-band top its energy is below zero, so it would form until it had pushed the Fermi level back.", "The remaining notes are on the crystal's structure and ground state.", "The crystal's relaxation began in space group Cc with 20 atoms in the primitive cell, and ended within 0.03 Å of the higher symmetry of space group C2/c.", "Without spin–orbit coupling, a wide gap in r²SCAN of an oxide of Bi is typically within about 10% of the measured edge of absorption."]}, "run_times": {"this_property": ["Our DFT code, r²SCAN single point (20 atoms, 32 k-points): 11 s on 4 vCPUs (AMD EPYC).", "Our DFT code, r²SCAN single point (20 atoms, 192 k-points): 18 s on 16 vCPUs (AMD EPYC).", "Our DFT code, HSE06 single point with band energies (20 atoms, 24 k-points, bands at 1 k-point): 76 s on 16 vCPUs (AMD EPYC).", "Our DFT code, r²SCAN single point with band energies (20 atoms, 64 k-points, bands at 4 k-points): 17 s on 4 vCPUs (AMD EPYC).", "Our DFT code, r²SCAN DFPT Γ-point phonons, permittivity and Born charges with their ground state (20 atoms, 32 k-points, further k-points of its own for the field's response): 2.5 min on 4 vCPUs (AMD EPYC 9R45).", "Our DFT code, r²SCAN DFPT Γ-point phonons with their ground state (20 atoms, 147 k-points): 7 s on one H100 GPU.", "pydefect, finite-size charge corrections, 19 runs: 2 to 3 s each on 4 vCPUs, summing to 50 s.", "Its runs, timed or not, include those on the perfect crystal, and any on an element, but not those behind its hull of competing phases."]}}